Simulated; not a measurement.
{"formula": "Ti6PdSb2", "space_group": "P-62m", "property": "relaxed structure and formation energy", "method": {"name": "r²SCAN", "program": "dft", "known_error": "On compounds other than oxides and halides in our tests, it missed measured formation enthalpies by 0.06 eV per atom and volumes by 1.6% on average. Its competing phases and elements may have used any of our builds. Put on one zero, their energies agreed within 0.13 meV per atom in nine of ten, but about one magnetic run in fifty ended in another state."}, "notes": ["A learned potential took the relaxation's first steps, and DFT finished it. No distortion of lower symmetry was looked for, except any that an order of spins or orbitals brings, so the crystal may be unstable against one.", "The values with spin–orbit coupling rest on a further run, with no atom moved. All the others leave it out.", "The hull is built from a list of measured and predicted phases of these elements, in the same method. Most of those were relaxed by a learned potential and then loosely by DFT, which in a few left the potential's cell as it was.", "In our tests the cohesive energies of 22 transition metals missed by 0.4 eV per atom on average, and a compound carries its elements' errors in proportion.", "The states at the Fermi level are averaged over about 0.1 eV.", "A label such as Ti1 counts that element's sites, in the structure's order.", "The formation energy is relative to ω-Ti (lower in r²SCAN than its usual form), fcc Pd (ferromagnetic in r²SCAN, unlike the real metal; the moments lower that metal by about 10 meV per Pd atom) and rhombohedral Sb.", "Our list of phases has no other structure of this formula, so none was compared."], "structure": {"cell": {"a": 7.352, "c": 3.466}, "sites": [["Ti", "3f", 0.4017, 0, 0], ["Ti", "3g", 0.7477, 0, 0.5], ["Pd", "1a", 0, 0, 0], ["Sb", "2d", "1/3", "2/3", 0.5]], "relaxed_in": "r²SCAN", "before_relaxation": {"source": "a calculated one from the Open Quantum Materials Database", "space_group": "P-62m", "cell": {"a": 7.372, "c": 3.445}, "sites": [["Ti", "3f", 0.3989, 0, 0], ["Ti", "3g", 0.7456, 0, 0.5], ["Pd", "1a", 0, 0, 0], ["Sb", "2d", "1/3", "2/3", 0.5]]}}, "values": {"formation_energy_eV_per_atom": -0.473, "energy_above_hull_meV_per_atom": 45, "cohesive_energy_eV_per_atom": 4.62, "band_gap_eV": 0.0, "states_at_fermi_level_per_eV_per_atom": 0.78, "unenhanced_sommerfeld_coefficient_mJ_per_K2_per_mol_of_atoms": 1.83, "density_g_per_cm3": 6.52, "volume_Å3_per_atom": 18.03, "magnetic_order": "none", "formation_energy_with_spin_orbit_eV_per_atom": -0.473, "band_gap_with_spin_orbit_eV": 0.0, "states_at_fermi_level_with_spin_orbit_per_eV_per_atom": 0.78, "dimensions_of_bonding": 3, "is_polar": false, "nearest_neighbours_Å": {"Ti–Pd": 2.54, "Ti–Sb": 2.8}, "neighbours": {"Ti1": "4 Sb at 2.83 Å, 1 Pd at 2.95 Å and 8 Ti (2 at 3.08, 4 at 3.11 and 2 at 3.47 Å)", "Ti2": "2 Pd at 2.54 Å (86° apart), 2 Sb at 2.80 Å and 10 Ti at 3.08 to 3.47 Å", "Pd": "9 Ti (6 at 2.54 and 3 at 2.95 Å)", "Sb": "9 Ti (3 at 2.80 and 6 at 2.83 Å)"}, "shortest_distances_of_other_pairs_Å": {"Pd–Pd": 3.47, "Sb–Sb": 3.47}, "lowest_mixture_of_other_formulas": [{"formula": "Ti2Sb", "space_group": "Cmce", "share_of_atoms": 0.667, "formation_energy_eV_per_atom": -0.551, "structure_is_from": "our own calculations"}, {"formula": "Ti2Pd", "space_group": "I4/mmm", "share_of_atoms": 0.333, "formation_energy_eV_per_atom": -0.453, "structure_is_from": "the Materials Project"}], "energy_above_that_mixture_meV_per_atom": 45}, "notes_on_the_results": {"notes": ["No lower state came from starting with parallel or opposed spins."]}, "run_times": {"relaxation_and_ground_state": ["The learned potential PET-MAD, first guess at the structure, which DFT may not use (9 atoms): 14 s on 4 vCPUs (AMD EPYC).", "r²SCAN single point, 16 runs (9 atoms): from 10 s (250 k-points, light settings) to 32 s (250 k-points, spin-polarised, light settings) on 4 vCPUs (AMD EPYC), summing to 5.8 min.", "r²SCAN single point, 2 runs (18 atoms, spin-polarised, light settings): 25 s (5×5×5 k-mesh) and 41 s (180 k-points) on 16 vCPUs (AMD EPYC).", "r²SCAN relaxation (9 atoms, 275 k-points, 5 steps): 24 s on 4 vCPUs (AMD EPYC).", "r²SCAN single point with band energies (9 atoms, 297 k-points, bands at 140 k-points): 11 s on 16 vCPUs (AMD EPYC).", "r²SCAN single point with density of states (9 atoms, 144 k-points, 1,152-point k-mesh for the density of states): 20 s on 4 vCPUs (AMD EPYC).", "r²SCAN+SOC single point with density of states (9 atoms, 144 k-points, 1,152-point k-mesh for the density of states): 32 s on 16 vCPUs (AMD EPYC).", "Together these used 56 vCPU-minutes."]}}